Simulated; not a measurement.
{"formula": "TlAlCl4", "space_group": "Pnma", "property": "effective masses", "method": {"name": "r²SCAN+rVV10 without spin–orbit coupling or phonons, as the bare bands' conductivity masses, averaged over each edge's carriers at 300 K", "program": "The DFT code and BoltzTraP2 26.3.1", "known_error": "Without spin–orbit coupling, masses in compounds of Tl, Pb, Bi, Po or At can be far off, and in our tests on two lead chalcogenides were about four times the measured ones or more."}, "notes": ["A carrier's mass is the harmonic mean over directions.", "The distance to the next band is the least at one k-point, among the states within 0.1 eV of the edge.", "Spin–orbit coupling on its heavy atoms can change the masses markedly.", "Coordinates of k are in the reciprocal axes of the conventional cell.", "The remaining notes are on the crystal's structure and ground state.", "Without spin–orbit coupling, the gap in r²SCAN+rVV10 of a halide of Tl or Pb is typically about 10% too narrow.", "With spin–orbit coupling a gap in r²SCAN+rVV10 is usually too narrow, so it needn't be nearer the real one than the gap without."], "structure": {"cell": {"a": 10.573, "b": 6.932, "c": 9.211}, "sites": [["Tl", "4c", 0.1912, 0.25, 0.2069], ["Al", "4c", 0.0665, 0.25, 0.6878], ["Cl", "4c", 0.2368, 0.25, 0.5617], ["Cl", "4c", 0.3998, 0.25, 0.9435], ["Cl", "8d", 0.0689, 0.0009, 0.826]], "relaxed_in": "r²SCAN+rVV10", "starting_structure": "a calculated one from the Materials Project"}, "values": {"electron_mass_mₑ": 1.0, "electron_masses_by_direction_mₑ": {"along a": 0.66, "along c": 1.3, "along b": 1.6}, "electron_density_of_states_mass_mₑ": 2.6, "effective_density_of_conduction_states_at_300_K_per_cm3": 1.1e+20, "conduction_bottom_at": "zone-boundary point k = (0, 0.5, 0.5)", "distance_to_the_next_conduction_band_eV": 0.0, "hole_mass_mₑ": 2.5, "hole_masses_by_direction_mₑ": {"along a": 1.2, "along c": 3.6, "along b": 7.5}, "hole_density_of_states_mass_mₑ": 4.4, "effective_density_of_valence_states_at_300_K_per_cm3": 2.3e+20, "valence_top_at": "Γ", "distance_to_the_next_valence_band_eV": 0.0}, "ground_state": {"method": "r²SCAN+rVV10", "program": "dft", "energy_above_hull_meV_per_atom": 0, "magnetic_order": "none"}, "notes_on_the_results": {"notes": ["Two bands meet at the conduction bottom."]}, "run_times": {"this_property": ["r²SCAN+rVV10 single point with band energies, 6 runs (24 atoms, 16 k-points): from 11 s (bands at 24 k-points) to 47 s (bands at 320 k-points) on 16 vCPUs (AMD EPYC), summing to 3.4 min.", "r²SCAN+rVV10 single point with band energies (24 atoms, 16 k-points, bands at 2 k-points): 17 s on 4 vCPUs (AMD EPYC).", "BoltzTraP2, band interpolation and Boltzmann transport (24 atoms, 14 bands, 531 irreducible k-points): 10 s on 4 vCPUs (AMD EPYC).", "Together these used 56 vCPU-minutes."]}}